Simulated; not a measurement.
{"material": "amorphous Y₂O₃", "defect": "Pd in place of Y", "method": "These results are calculated by density functional theory, in the hybrid HSE06 unless a key names another functional. The film is modelled by 6 periodic cells, with no surface, which were chosen from 12 for a low energy and a wide gap. First the learned potential PET-MAD-S 1.6 quenched them from the melt at about 600 K/ps, with springs to keep hot anions from pairing. r²SCAN then aged each by keeping whichever of over 100 local disturbances lowered it, and r²SCAN+rVV10 relaxed it to zero stress. Plain r²SCAN then relaxed its atoms once more. Each site is a random Y atom of a cell. The film only relaxes about the defect, and isn't melted or annealed with it, so an impurity that was there during growth may be bonded otherwise. Our plane-wave PAW DFT code relaxed each charge at fixed volume and spin, first in r²SCAN (500 eV) from distorted starts and from the neighbouring charges' structures, and then in HSE06 (450 eV) from the best of those, at the k-point (¼, ¼, ¼), with Γ too for the band edges. Spin–orbit coupling and zero-point motion are left out. Charged cells have Kumagai and Oba's correction, and vertical levels that of Gake et al., both in our own code, with the film's dielectric constants from perturbation theory in r²SCAN, at Γ in one to three of its cells.", "known_error": "In our tests, mostly on vacancies, H and main-group guests in oxides and nitrides, a site's thermodynamic level in HSE06 moved by 0.05 eV in VASP at the same structures (root mean square), by 0.2 in a cell four times as large, and by 0.2 with 60% more starts, which moved a mean of six sites by 0.1. Most hardly moved, and a few by 1 eV or more. Those starts moved HSE06's vertical levels by 0.4 eV, and formation energies in both HSE06 and r²SCAN by 0.2, apart from two sites in Si₃N₄. Where we compared them, HSE06's gaps of such cells lay from about 1.5 eV under measured ones (SiO₂ and AlN) to about 1 over (Nb₂O₅), so whether a level near an edge is in a real film's gap isn't settled.", "check_against_measurements": "In HSE06, eleven vertical levels in amorphous oxides were 0.9 eV from measured absorption, photoemission and detrapping energies (root mean square), which misses our bar of 0.6, though an absorption also has the attraction that these leave out. The error in a change was 1.2 eV, against 2.1 for predicting none. HSE06's thermodynamic levels in two silicate glasses failed against redox potentials in melts: under 80% of pairs were in order, and changes were worse than predicting none. A melt compensates each charge and these cells don't, and the errors follow the defect's charge, by about 1 eV for each unit.", "definitions": "A level is the Fermi level at which two relaxed charges are equal in energy, whatever barrier lies between them. A vertical level keeps the atoms of its first charge, and has no attraction between electron and hole. Each method's edges are its own highest filled and lowest empty levels of the same cell with nothing added. They can be tail states, and they and the film's own traps can lie on the miscoordinated atoms that a fast quench leaves. U is the level at which a charge gains an electron less that at which it loses one. It is given only at sites where every carrier is on or beside the defect, and the spin on the Pd changes in both steps with no bond between anions made or broken, so its mean needn't be the difference of the mean levels. A carrier counts as spread if under about half of it lies in a sphere of 15 atoms' volume. So small a cell can't hold a shallow, hydrogen-like state. A state with no unpaired electron is spin-restricted. Each method has its own state of each charge, which is the lowest that it found, except that one with a spread carrier has to be 0.7 eV lower to count, and one with a carrier trapped elsewhere 0.5 eV. Charges that weren't tried can be lower, as the film itself can trap further carriers. A bond is any contact within 0.45 Å of the covalent radii's sum that no third atom bridges at over 80°. Formation energies have the Fermi level at the method's own valence edge, and exchange atoms with fcc Pd and hcp Y. They leave out what the glass itself gained, where undoing the defect shows a gain. If the Pd held all the change, its formal valence would be the charge plus 3. An atom's spin or share is that in its Voronoi cell.", "charges_tried": ["+1", "0", "−1", "−2", "−3"], "site": "2 of 6", "place_angstrom": [8.99, 4.65, -0.48], "bonds_of_the_Y_that_was_there_in_r2scan": "O at 2.18, O at 2.20, O at 2.23, O at 2.24, O at 2.26, O at 2.44 Å", "the_host_cells_atoms_by_number_of_bonds_in_r2scan": {"O": {"3": 4, "4": 47, "5": 11, "6": 1}, "Y": {"5": 3, "6": 27, "7": 12}}, "structure_before_relaxing_made_from_the_r2scan_host": {"lattice_angstrom": [[11.455, 0.092, 0.089], [0.092, 11.572, -0.126], [0.09, -0.124, 11.455]], "positions_angstrom": {"O1": [4.15, 7.59, 1.45], "O2": [3.32, 0.15, 6.39], "O3": [8.5, 4.75, 6.51], "O4": [3.83, 10.41, 1.2], "O5": [8.92, -0.12, 9.25], "O6": [6.04, 8.79, 7.03], "O7": [9.26, 0.54, 0.74], "O8": [3.21, 8.21, 4.24], "O9": [7.37, 13.41, 3.68], "O10": [1.26, 9.61, 11.35], "O11": [6.5, 11.57, 6.21], "O12": [5.16, 11.05, 3.72], "O13": [8.3, 5.73, 9.24], "O14": [3.01, 2.7, 5.67], "O15": [9.29, 10.28, 6.3], "O16": [1.17, 6.9, 1.52], "O17": [6.45, 7.54, 3.89], "O18": [9.6, 9.3, 11.13], "O19": [0.4, 8.62, 5.49], "O20": [8.01, 2.88, 9.54], "O21": [9.29, 7.41, 6.0], "O22": [3.98, 9.68, 9.86], "O23": [5.86, 2.96, 6.08], "O24": [5.26, 3.22, 8.71], "O25": [3.63, 4.9, 2.21], "O26": [6.92, 2.19, 1.05], "O27": [11.32, 3.53, 6.54], "O28": [2.97, 9.13, 7.36], "O29": [8.6, 8.38, 8.49], "O30": [8.04, 9.95, 3.77], "O31": [5.69, 5.8, 7.68], "O32": [11.65, 6.33, 7.05], "O33": [6.07, 7.44, 9.97], "O34": [3.59, 5.32, 4.93], "O35": [9.76, 6.69, 3.42], "O36": [2.46, 3.6, 8.33], "O37": [0.7, 0.8, 0.2], "O38": [7.3, 8.3, 1.05], "O39": [4.67, 4.47, 11.12], "O40": [4.44, 2.32, 3.11], "O41": [-0.59, 4.27, 9.55], "O42": [10.25, 3.59, 0.99], "O43": [6.17, 0.18, 9.04], "O44": [7.22, 5.12, 11.94], "O45": [0.8, 5.19, 4.1], "O46": [1.7, 10.59, 3.31], "O47": [2.89, 6.92, 9.91], "O48": [2.9, 0.8, 9.14], "O49": [0.15, 7.43, 9.55], "O50": [6.61, 10.89, 0.46], "O51": [6.46, 4.93, 3.2], "O52": [9.55, 3.8, 3.85], "O53": [9.9, 0.8, 3.59], "O54": [0.5, 0.48, 5.97], "O55": [8.9, 1.73, 6.65], "O56": [0.16, 10.06, 8.44], "O57": [1.88, 4.11, 11.0], "O58": [9.65, 6.49, 0.62], "O59": [10.59, 9.57, 2.28], "O60": [4.03, 1.57, 0.29], "O61": [0.95, 2.18, 3.07], "O62": [2.92, 6.2, 7.37], "O63": [-0.2, 1.56, 8.88], "Y64": [9.75, 3.48, 7.99], "Y65": [6.03, 9.42, 4.78], "Y66": [4.6, 6.49, 3.45], "Y67": [7.4, 3.78, 4.8], "Y68": [0.33, 2.67, 10.79], "Y69": [7.76, 6.56, 2.3], "Y70": [6.23, 4.97, 9.73], "Y71": [1.9, -1.37, 5.56], "Y72": [1.86, 8.81, 9.34], "Y73": [5.47, 3.79, 1.54], "Y74": [1.27, 5.49, 8.82], "Y75": [7.63, 10.21, 7.83], "Y76": [5.14, 0.53, 1.92], "Y77": [10.67, 8.26, 7.6], "Y78": [8.28, 7.58, 10.51], "Y79": [7.5, 0.82, 10.76], "Y80": [4.35, 10.89, 8.0], "Y81": [6.79, 1.95, 7.79], "Y82": [10.51, 11.75, 7.42], "Y83": [4.1, 4.32, 6.89], "Y84": [-0.35, 5.28, 2.22], "Y85": [9.95, 8.81, 4.38], "Y86": [1.83, 1.78, 7.3], "Y87": [1.93, 6.74, 5.53], "Y88": [11.24, 8.05, 11.92], "Y89": [11.06, 2.31, 4.8], "Y90": [4.47, 7.55, 8.27], "Y91": [2.95, 5.94, 0.39], "Y92": [11.67, 0.2, 2.39], "Y93": [2.51, 8.91, 2.22], "Y94": [10.78, 11.05, 10.46], "Y95": [3.64, 2.83, 10.08], "Y96": [8.29, 11.86, 4.87], "Y97": [7.64, 6.74, 7.28], "Y98": [2.63, 3.6, 3.69], "Y99": [5.28, 8.99, 0.15], "Y100": [8.83, 2.24, 2.2], "Y101": [10.34, 5.51, 5.44], "Y102": [4.73, 1.3, 5.06], "Y103": [2.81, -0.21, 11.18], "Y104": [8.48, 10.14, 1.53], "Pd105": [8.99, 4.65, -0.48]}}, "gap_in_hse06_ev": 5.22, "gap_in_r2scan_ev": 4.22, "levels": [{"charges": "+1/0", "above_valence_edge_in_hse06_ev": 1.24, "below_conduction_edge_in_hse06_ev": 3.98, "above_valence_edge_in_r2scan_ev": 0.77}, {"charges": "0/−1", "above_valence_edge_in_hse06_ev": 1.85, "below_conduction_edge_in_hse06_ev": 3.37, "above_valence_edge_in_r2scan_ev": 1.29}, {"charges": "−1/−2", "above_valence_edge_in_hse06_ev": 3.4, "below_conduction_edge_in_hse06_ev": 1.82, "above_valence_edge_in_r2scan_ev": 2.69}, {"charges": "−2/−3", "above_valence_edge_in_hse06_ev": 3.28, "below_conduction_edge_in_hse06_ev": 1.94, "above_valence_edge_in_r2scan_ev": 2.49}, {"charges": "−1/−3", "above_valence_edge_in_hse06_ev": 3.34, "below_conduction_edge_in_hse06_ev": 1.88, "above_valence_edge_in_r2scan_ev": 2.59}], "vertical_levels": [{"from_charge": "+1", "to_charge": "0", "above_valence_edge_in_hse06_ev": 3.17, "below_conduction_edge_in_hse06_ev": 2.06}, {"from_charge": "0", "to_charge": "+1", "above_valence_edge_in_hse06_ev": -0.07, "below_conduction_edge_in_hse06_ev": 5.29, "notes_on_hse06": ["Here it lies within the valence band."]}, {"from_charge": "0", "to_charge": "−1", "above_valence_edge_in_hse06_ev": 3.14, "below_conduction_edge_in_hse06_ev": 2.08}, {"from_charge": "−1", "to_charge": "0", "above_valence_edge_in_hse06_ev": 0.65, "below_conduction_edge_in_hse06_ev": 4.57}, {"from_charge": "−1", "to_charge": "−2", "above_valence_edge_in_hse06_ev": 4.99, "below_conduction_edge_in_hse06_ev": 0.23}, {"from_charge": "−2", "to_charge": "−1", "above_valence_edge_in_hse06_ev": 1.32, "below_conduction_edge_in_hse06_ev": 3.9}, {"from_charge": "−2", "to_charge": "−3", "above_valence_edge_in_hse06_ev": 4.64, "below_conduction_edge_in_hse06_ev": 0.58}, {"from_charge": "−3", "to_charge": "−2", "above_valence_edge_in_hse06_ev": 2.11, "below_conduction_edge_in_hse06_ev": 3.12}], "u_by_charge_in_hse06_ev": {"0": 0.61, "−1": 1.55, "−2": -0.12}, "states_in_hse06": [{"charge": "+1", "unpaired_electrons": 0, "carriers": "on or beside the defect", "lowest_of_the_charges_tried_at_fermi_levels": "below 1.24 eV", "formation_energy_in_r2scan_ev": 6.74, "correction_included_in_hse06_ev": 0.06, "bonds_of_the_added_Pd": "O at 1.95, O at 1.98, O at 2.01, O at 2.02, O at 2.07, O at 2.20 Å", "other_minima": [{"uncorrected_energy_over_this_in_hse06_ev": 0.72, "unpaired_electrons": 2}], "unpaired_electrons_tried_in_either_method": [0, 2, 4], "starts": {"HSE06": 2, "r²SCAN": 18}, "largest_force_ev_per_angstrom": 0.033, "relaxed_positions_of_atoms_that_moved_over_0.15_angstrom": {"O3": [8.45, 4.86, 6.42], "O6": [5.89, 8.97, 7.14], "O13": [8.47, 5.58, 9.32], "O17": [6.4, 7.36, 4.71], "O20": [8.14, 3.0, 9.68], "O21": [9.35, 7.44, 5.85], "O26": [6.79, 2.04, 1.1], "O27": [11.18, 3.64, 6.49], "O29": [8.47, 8.25, 8.32], "O35": [9.86, 6.71, 3.22], "O38": [7.35, 8.12, 1.1], "O42": [10.07, 3.65, 0.87], "O44": [7.49, 4.88, 11.82], "O58": [9.69, 6.3, 0.4], "Y64": [9.67, 3.63, 8.0], "Y69": [7.98, 6.33, 2.08], "Y70": [6.36, 4.87, 9.73], "Y78": [8.28, 7.51, 10.38], "Y97": [7.41, 6.9, 6.72], "Pd105": [9.09, 4.68, -0.63]}}, {"charge": "0", "unpaired_electrons": 1, "carriers": "on or beside the defect", "lowest_of_the_charges_tried_at_fermi_levels": "above 1.24 eV and below 1.85 eV", "formation_energy_in_r2scan_ev": 7.51, "bonds_of_the_added_Pd": "O at 2.00, O at 2.02, O at 2.02, O at 2.08, O at 2.18 Å", "atoms_with_most_spin": [{"atom": "Pd105", "spin": 0.56}, {"atom": "O58", "spin": 0.28, "from_the_added_atom_angstrom": 2.2, "bonds": "Pd at 2.18, Y at 2.23, Y at 2.39, Y at 2.46, Y at 2.53 Å"}], "unpaired_electrons_tried_in_either_method": [1, 3], "starts": {"HSE06": 1, "r²SCAN": 15}, "largest_force_ev_per_angstrom": 0.029, "relaxed_positions_of_atoms_that_moved_over_0.15_angstrom": {"O6": [6.18, 8.58, 6.92], "O10": [1.2, 9.73, 11.23], "O13": [8.44, 5.62, 9.24], "O20": [7.89, 2.75, 9.35], "O24": [5.21, 3.04, 8.68], "O31": [5.77, 5.68, 7.87], "O33": [6.18, 7.75, 9.91], "O42": [10.14, 3.82, 0.93], "O44": [7.57, 5.21, 11.75], "O51": [6.47, 4.86, 3.05], "O58": [9.78, 6.6, 0.67], "Y70": [6.48, 4.57, 9.74], "Y73": [5.31, 3.62, 1.59], "Y81": [6.75, 1.8, 7.7], "Pd105": [9.22, 4.91, -0.59]}}, {"charge": "−1", "unpaired_electrons": 0, "carriers": "on or beside the defect", "lowest_of_the_charges_tried_at_fermi_levels": "above 1.85 eV and below 3.34 eV", "formation_energy_in_r2scan_ev": 8.81, "correction_included_in_hse06_ev": 0.13, "bonds_of_the_added_Pd": "O at 2.02, O at 2.03, O at 2.03, O at 2.12 Å", "other_minima": [{"uncorrected_energy_over_this_in_hse06_ev": 0.69, "unpaired_electrons": 2}], "unpaired_electrons_tried_in_either_method": [0, 2], "starts": {"HSE06": 2, "r²SCAN": 15}, "largest_force_ev_per_angstrom": 0.038, "relaxed_positions_of_atoms_that_moved_over_0.15_angstrom": {"O6": [6.18, 8.55, 6.91], "O8": [3.36, 8.16, 4.25], "O10": [1.2, 9.81, 11.19], "O13": [8.46, 5.56, 9.15], "O16": [1.29, 7.06, 1.5], "O20": [7.85, 2.67, 9.27], "O22": [3.9, 9.8, 9.93], "O24": [5.2, 3.02, 8.67], "O26": [6.88, 2.26, 0.91], "O31": [5.77, 5.67, 7.91], "O33": [6.22, 7.82, 9.88], "O37": [0.66, 0.95, 0.31], "O42": [10.18, 3.87, 0.95], "O43": [6.16, 0.03, 9.0], "O44": [7.62, 5.33, 11.68], "O51": [6.48, 4.86, 3.02], "O58": [9.79, 6.83, 0.92], "O61": [0.9, 2.16, 3.21], "O63": [-0.35, 1.55, 8.99], "Y64": [9.62, 3.51, 8.08], "Y68": [0.22, 2.79, 10.85], "Y70": [6.54, 4.51, 9.76], "Y73": [5.29, 3.61, 1.58], "Y75": [7.61, 10.05, 7.85], "Y80": [4.26, 10.97, 8.1], "Y81": [6.72, 1.77, 7.66], "Y84": [-0.34, 5.5, 2.17], "Y88": [11.32, 8.22, 11.91], "Y89": [10.88, 2.3, 4.84], "Y93": [2.64, 8.91, 2.33], "Y100": [8.78, 2.35, 2.06], "Pd105": [9.26, 4.89, -0.67]}}, {"charge": "−2", "unpaired_electrons": 1, "carriers": "on or beside the defect", "formation_energy_in_r2scan_ev": 11.49, "correction_included_in_hse06_ev": 0.45, "bonds_of_the_added_Pd": "O at 2.03, O at 2.09, O at 2.22 Å", "atoms_with_most_spin": [{"atom": "Pd105", "spin": 0.69}, {"atom": "O58", "spin": 0.14, "from_the_added_atom_angstrom": 2.2, "bonds": "Y at 2.21, Pd at 2.22, Y at 2.33, Y at 2.44, Y at 2.50 Å"}], "unpaired_electrons_tried_in_either_method": [1, 3], "starts": {"HSE06": 2, "r²SCAN": 14}, "largest_force_ev_per_angstrom": 0.013, "relaxed_positions_of_atoms_that_moved_over_0.15_angstrom": {"O3": [8.38, 4.8, 6.38], "O10": [1.23, 9.71, 11.23], "O13": [8.34, 5.63, 9.0], "O20": [7.86, 2.75, 9.35], "O24": [5.21, 3.06, 8.66], "O27": [11.11, 3.58, 6.61], "O31": [5.69, 5.71, 7.84], "O33": [6.18, 7.77, 9.87], "O41": [-0.45, 4.31, 9.46], "O42": [10.51, 3.57, 1.22], "O44": [7.25, 5.54, 11.67], "O58": [9.76, 6.59, 0.76], "O61": [0.95, 2.11, 3.3], "O63": [-0.22, 1.42, 9.06], "Y64": [9.54, 3.78, 8.19], "Y68": [0.24, 2.8, 10.81], "Y70": [6.51, 4.62, 9.72], "Y73": [5.33, 3.66, 1.57], "Y78": [8.32, 7.35, 10.52], "Y81": [6.75, 1.82, 7.69], "Y89": [10.91, 2.32, 4.92], "Pd105": [8.87, 4.59, 0.41]}}, {"charge": "−3", "unpaired_electrons": 0, "carriers": "on or beside the defect", "lowest_of_the_charges_tried_at_fermi_levels": "above 3.34 eV", "formation_energy_in_r2scan_ev": 13.98, "correction_included_in_hse06_ev": 0.94, "bonds_of_the_added_Pd": "O at 2.07, O at 2.07, Y at 2.67 Å", "unpaired_electrons_tried_in_either_method": [0, 2], "starts": {"HSE06": 1, "r²SCAN": 12}, "largest_force_ev_per_angstrom": 0.02, "relaxed_positions_of_atoms_that_moved_over_0.15_angstrom": {"O10": [1.24, 9.73, 11.19], "O13": [8.35, 5.63, 9.06], "O20": [7.83, 2.75, 9.37], "O24": [5.2, 3.09, 8.68], "O26": [6.74, 2.06, 1.08], "O27": [11.12, 3.58, 6.65], "O31": [5.7, 5.72, 7.82], "O33": [6.17, 7.6, 9.93], "O41": [-0.45, 4.33, 9.48], "O42": [10.58, 3.52, 1.34], "O44": [7.21, 5.36, 11.81], "O52": [9.49, 3.78, 4.0], "O58": [9.74, 6.79, 0.84], "O61": [1.03, 2.1, 3.33], "O63": [-0.27, 1.45, 9.11], "Y64": [9.54, 3.75, 8.24], "Y68": [0.2, 2.82, 10.86], "Y70": [6.5, 4.65, 9.76], "Y78": [8.37, 7.31, 10.58], "Y81": [6.73, 1.83, 7.72], "Y82": [10.43, 11.87, 7.49], "Y84": [-0.39, 5.44, 2.19], "Y92": [11.72, 0.31, 2.48], "Pd105": [8.87, 4.4, 0.57]}}]}